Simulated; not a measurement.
{"formula": "TaSe2", "space_group": "P6_3/mmc", "property": "surface energy and work function", "of": {"face": "(0 0 0 1)", "terminations": ["Se, with Ta at 1.64 Å beneath it as cut", "Se, with Ta at 1.66 Å beneath it as cut"]}, "method": {"name": "r²SCAN+rVV10 on a slab", "program": "dft", "known_error": "In our r²SCAN tests on four faces of Fe and Ni, work functions were 0.25 to 1.0 eV too low, and Fe's mean surface energy matched measurement; other magnets' are untested."}, "notes": ["The slab was started in the crystal's magnetic order, and no other was tried at the face.", "The surface stress is rough: in our test on one face of a metal, it went from 0.8 to 1.9 N/m with the mesh and the thickness.", "Layers, chains or molecules can stay where the learned potential left them, with forces under the limit, so the outer atoms' moves are unsure.", "The moments are sizes, for each element's outermost atoms, however deep those lie. Each is within a sphere whose radius is about 0.4 of its atom's shortest bond, so a change in that bond at the face changes the value by that alone.", "The cut breaks no bond between nearest neighbours.", "The slab's two sides differ, so its energy and stress are their means, and any pair of numbers is in the order of the terminations.", "The slab is bare and stoichiometric. A learned potential (PET-OMat) chose its cut and starting positions, from which r²SCAN+rVV10 relaxed it, with its middle held. A reconstruction may have been missed, and no other thickness was tried.", "The values leave out spin–orbit coupling.", "The remaining notes are on the crystal's structure and ground state.", "The magnetic orders were compared without spin–orbit coupling, which is strong on Ta, and can change which is lowest.", "r²SCAN+rVV10 can give a metal moments that are too large, or that the real one lacks, and can choose the wrong order."], "structure": {"cell": {"a": 3.47, "c": 25.371}, "sites": [["Ta", "2a", 0, 0, 0], ["Ta", "2b", 0, 0, 0.25], ["Se", "4f", "1/3", "2/3", 0.0646], ["Se", "4f", "1/3", "2/3", 0.6848]], "relaxed_in": "r²SCAN+rVV10", "starting_structure": "a calculated one from the Materials Project", "slab": {"atoms": 48, "thickness_A": 25.4, "surface_cell": {"a": 3.47, "b": 12.02, "gamma": 90.0}}}, "values": {"mean_surface_energy_J_per_m2": 0.21, "cleavage_energy_meV_per_A2": 26.3, "work_function_eV": [4.82, 5.51], "mean_tensile_surface_stress_averaged_over_directions_N_per_m": 0.0, "outer_atoms_move_out_from_slab_middle_A": [{"Se": -0.01}, {"Se": 0.03}], "moment_within_spheres_of_topmost_atoms_μB": [{"Ta": 0.01}, {"Ta": 0.25}], "their_moment_within_spheres_in_the_crystal_μB": [{"Ta": 0.01}, {"Ta": 0.23}]}, "ground_state": {"method": "r²SCAN+rVV10", "program": "dft", "energy_above_hull_meV_per_atom": 9, "magnetic_order": "antiferromagnetic"}, "notes_on_the_results": {"notes": ["The remaining notes are on the crystal's structure and ground state.", "The crystal lies 9 meV per atom above another structure of this formula, a measured one (COD 2310532) in space group P6_3/mmc too but with its atoms arranged differently."]}, "run_times": {"this_property": ["The learned potential PET-OMat, first guess at the structure, which DFT may not use (48 atoms): 11 s on 4 vCPUs (AMD EPYC).", "The learned potential PET-OMat, screening and relaxations of candidate slabs (at most 96 atoms, 5 faces): 3.1 min on 16 vCPUs (AMD EPYC).", "r²SCAN+rVV10 relaxation in a fixed cell (48 atoms, 33 k-points, spin-polarised, cell with vacuum, 4 steps): 6.2 min on 16 vCPUs (Intel Xeon).", "r²SCAN+rVV10 single point, 2 runs (48 atoms, spin-polarised): 4.9 min (80 k-points, cell with vacuum) and 5.6 min (240 k-points) on 16 vCPUs (Intel Xeon).", "Together these used 5.3 vCPU-hours."]}}